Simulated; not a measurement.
{"formula": "Hf3Ir2Ga3", "space_group": "P-62m", "property": "relaxed structure and formation energy", "method": {"name": "r²SCAN", "program": "dft", "known_error": "On alloys and other crystals with few anions or none in our tests, it missed measured formation enthalpies by 0.05 eV per atom and volumes by 1.5% on average. Its competing phases and elements may have used any of our builds. Put on one zero, their energies agreed within 0.13 meV per atom in nine of ten, but about one magnetic run in fifty ended in another state."}, "notes": ["A learned potential took the relaxation's first steps, and DFT finished it. No distortion of lower symmetry was looked for, except any that an order of spins or orbitals brings, so the crystal may be unstable against one.", "The values with spin–orbit coupling rest on a further run, with no atom moved. All the others leave it out.", "The hull is built from a list of measured and predicted phases of these elements, in the same method. Most of those were relaxed by a learned potential and then loosely by DFT, which in a few left the potential's cell as it was.", "In our tests the cohesive energies of 22 transition metals missed by 0.4 eV per atom on average, and a compound carries its elements' errors in proportion.", "The states at the Fermi level are averaged over about 0.1 eV.", "The formation energy is relative to hcp Hf, fcc Ir and α-Ga.", "Our list of phases has no other structure of this formula, so none was compared."], "structure": {"cell": {"a": 7.193, "c": 3.19}, "sites": [["Hf", "3f", 0.4051, 0, 0], ["Ir", "2d", "1/3", "2/3", 0.5], ["Ga", "3g", 0.7686, 0, 0.5]], "relaxed_in": "r²SCAN", "before_relaxation": {"source": "a calculated one from the Alexandria database", "space_group": "P-62m", "cell": {"a": 7.148, "c": 3.301}, "sites": [["Hf", "3f", 0.4098, 0, 0], ["Ir", "2d", "1/3", "2/3", 0.5], ["Ga", "3g", 0.7693, 0, 0.5]]}}, "values": {"formation_energy_eV_per_atom": -0.736, "energy_above_hull_meV_per_atom": 108, "cohesive_energy_eV_per_atom": 5.97, "band_gap_eV": 0.0, "states_at_fermi_level_per_eV_per_atom": 0.34, "unenhanced_sommerfeld_coefficient_mJ_per_K2_per_mol_of_atoms": 0.81, "density_g_per_cm3": 13.12, "volume_Å3_per_atom": 17.87, "magnetic_order": "none", "formation_energy_with_spin_orbit_eV_per_atom": -0.736, "band_gap_with_spin_orbit_eV": 0.0, "states_at_fermi_level_with_spin_orbit_per_eV_per_atom": 0.33, "dimensions_of_bonding": 3, "is_polar": false, "nearest_neighbours_Å": {"Hf–Ir": 2.71, "Ir–Ga": 2.84}, "neighbours": {"Hf": "4 Ir at 2.71 Å, 6 Ga (4 at 2.99 and 2 at 3.06 Å) and 2 Hf at 3.19 Å", "Ir": "6 Hf at 2.71 Å, 3 Ga at 2.84 Å and 2 Ir at 3.19 Å", "Ga": "2 Ir at 2.84 Å, 4 Ga (2 at 2.88 and 2 at 3.19 Å) and 6 Hf (4 at 2.99 and 2 at 3.06 Å)"}, "lowest_mixture_of_other_formulas": [{"formula": "HfIrGa", "space_group": "P-62m", "share_of_atoms": 0.75, "formation_energy_eV_per_atom": -0.924, "structure_is_by_analogy": true}, {"formula": "HfGa", "space_group": "I4_1/amd", "share_of_atoms": 0.25, "formation_energy_eV_per_atom": -0.604, "structure_is_by_analogy": true}], "energy_above_that_mixture_meV_per_atom": 108}, "notes_on_the_results": {"notes": ["The HfGa in the mixture lies 29 meV per atom below a measured form, which is in space group Pbcm (COD 1522450).", "No lower state came from starting with parallel or opposed spins."]}, "run_times": {"relaxation_and_ground_state": ["The learned potential PET-MAD, first guess at the structure, which DFT may not use (8 atoms): 15 s on 4 vCPUs (AMD EPYC).", "r²SCAN single point, 11 runs: from 11 s (8 atoms, 396 k-points, light settings) to 37 s (16 atoms, 150 k-points, spin-polarised, light settings) on 4 vCPUs, summing to 3.8 min.", "r²SCAN single point (16 atoms, 198 k-points, spin-polarised, light settings): 28 s on 16 vCPUs (AMD EPYC).", "r²SCAN relaxation (8 atoms, 300 k-points, 6 steps): 23 s on 4 vCPUs (AMD EPYC).", "r²SCAN relaxation (8 atoms, 735 k-points, 5 steps): 12 s on 16 vCPUs (AMD EPYC).", "r²SCAN single point with band energies (8 atoms, 432 k-points, bands at 152 k-points): 57 s on 4 vCPUs (Intel Xeon).", "r²SCAN single point with density of states (8 atoms, 144 k-points, 1,152-point k-mesh for the density of states): 18 s on 4 vCPUs (AMD EPYC).", "r²SCAN+SOC single point with density of states (8 atoms, 144 k-points, 1,152-point k-mesh for the density of states): 35 s on 16 vCPUs (Intel Xeon).", "Together these used 43 vCPU-minutes."]}}